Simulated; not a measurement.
{"formula": "Cs2SrU2O7", "space_group": "I4/mmm", "property": "effective masses", "method": {"name": "r²SCAN+U without spin–orbit coupling or phonons, as the bare bands' conductivity masses, averaged over each edge's carriers at 300 K", "program": "The DFT code and BoltzTraP2 26.3.1"}, "notes": ["A carrier's mass is the harmonic mean over directions.", "The distance to the next band is the least at one k-point, among the states within 0.1 eV of the edge.", "The masses are averaged over magnetic domains.", "The moments are held in their order, which a real crystal may have lost at 300 K. Another order, even of nearly the same energy, can halve or double a heavy mass.", "Values are capped at 50 mₑ. A heavier mass is only rough, and the interpolation's noise can make it far too light.", "These masses can depend strongly on the U, and with the same U two codes differed by a quarter in one of our tests. Real carriers in such a crystal may hop as small polarons, which are left out.", "In reality an actinide's 5f bands are much changed by spin–orbit coupling and by correlation, which are left out, so the figures for any edge that is made of them are only a rough guide.", "The remaining notes are on the crystal's structure and ground state.", "The ground state's moments on uranium are the spins alone, without the orbital moments that spin–orbit coupling brings. The real moments on uranium, and their order, may be quite different, or they may vanish.", "In our tests on UO₂, CeO₂ and CeF₃, the gap in r²SCAN+U was about 1 to 3 eV too narrow (against the measured gaps in Chen and Kaltsoyannis, J. Phys. Chem. C 126, 11426, 2022; Lukens et al., Chemical Science, 2023; and Itoh et al., Journal of Luminescence, 2009).", "With spin–orbit coupling a gap in r²SCAN+U is usually too narrow, so it needn't be nearer the real one than the gap without.", "r²SCAN+U can choose the wrong magnetic order, or give one to a crystal that really has none."], "caution": "Some of these results are doubtful; see the notes after them.", "values": {"electron_mass_mₑ": 4.8, "electron_masses_by_direction_mₑ": {"in the ab plane": 3.2, "along c": "over 50"}, "electron_density_of_states_mass_mₑ": 11, "effective_density_of_conduction_states_at_300_K_per_cm3": 8.7e+20, "distance_to_the_next_conduction_band_of_its_spin_eV": 0.0, "hole_mass_mₑ": "over 50", "hole_masses_by_direction_mₑ": {"in the ab plane": "over 50", "along c": "over 50"}, "hole_density_of_states_mass_mₑ": 40, "effective_density_of_valence_states_at_300_K_per_cm3": 6.3e+21, "distance_to_the_next_valence_band_of_its_spin_eV": 0.0}, "structure": {"cell": {"a": 4.373, "c": 23.677}, "sites": [["Cs", "4e", 0, 0, 0.1929], ["Sr", "2a", 0, 0, 0], ["U", "4e", 0, 0, 0.4097], ["O", "2b", 0, 0, 0.5], ["O", "4e", 0, 0, 0.3255], ["O", "8g", 0, 0.5, 0.0788]], "relaxed_in": "r²SCAN+U (U = 1 eV on uranium)", "starting_structure": "a calculated one from the Alexandria database"}, "ground_state": {"method": "r²SCAN+U", "program": "dft", "energy_above_hull_meV_per_atom": 0, "magnetic_order": "antiferromagnetic"}, "notes_on_the_results": {"notes": ["Electrons: 3.24 mₑ in the ab plane and 300 along c, with a harmonic mean of 4.83. Their density-of-states mass, with all bands and valleys, is 10.7 mₑ. Two bands of one spin meet at the edge, to within 5 meV.", "Holes: 390 mₑ in the ab plane and 5000 along c, with a harmonic mean of 570. Their density-of-states mass, with all bands and valleys, is 39.9 mₑ. Two bands of one spin meet at the edge, to within 5 meV.", "The magnetic cell is twice as large as the crystal's primitive cell. That folds the bands, so the next band can be the same one, brought from another wavevector."], "on_the_method": {"known_error": "We have no test on magnets or on bands as narrow as its electrons' and holes', whose masses depend strongly on the functional and the U, and whose real carriers often hop as small polarons."}}, "run_times": {"this_property": ["r²SCAN+U single point with band energies, 6 runs (24 atoms, 100 k-points, spin-polarised): from 57 s (bands at 1 k-point) to 4.7 min (bands at 320 k-points) on 16 vCPUs (Intel Xeon), summing to 17 min.", "BoltzTraP2, band interpolation and Boltzmann transport (24 atoms, 22 bands, 367 irreducible k-points): 8 s on 4 vCPUs (AMD EPYC).", "Together these used 4.6 vCPU-hours."]}}